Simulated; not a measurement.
{"formula": "SrMg2Ag9", "space_group": "R-3m", "property": "orbital make-up of the electronic states", "method": {"name": "r²SCAN, with Löwdin's projections of the states", "program": "our DFT code", "known_error": "In our tests on 61 crystals, our DFT code and VASP agreed within 0.05 eV on a centre and 1 point on a share nine times in ten, but another choice of orbitals often changes a share by 10 to 60% of itself, and typically moves a centre by 0.1 eV, or by 0.3 for an early metal's d and 0.7 for a metal's p."}, "notes": ["Our DFT code projects the states on free atoms' orbitals, made orthogonal by Löwdin's method, and our own script averages over energy, so counts and shares are approximate.", "A shell's centre is the mean energy of the middle 80% of its filled states, over all its element's atoms, and its marks are the means around their 10% and 90% points. Its count includes its share of the bonds, so a formally empty shell has one too.", "Energies are from the Fermi level, and states are counted down to −12 eV. A shell may have gaps between its marks, so its centre is a mean and needn't be a level. Weight in a distant band can pull a mark far out, and the centre too.", "Densities of states are of both spins, and are converged to about 5%, except beside narrow peaks and in dips. Those at the Fermi level are averaged over about 0.1 eV, so beside a steep edge they take in its tail.", "The empty d shell of Sr is projected on for the shares, and not for the counts.", "The d shell of Sr is wide enough to take in part of the neighbours' states, so its weight at the Fermi level can be too high."], "caution": "Some of these results are doubtful; see the notes after them.", "structure": {"cell": {"a": 5.594, "c": 27.064}, "sites": [["Sr", "3a", 0, 0, 0], ["Mg", "6c", 0, 0, 0.148], ["Ag", "3b", 0, 0, 0.5], ["Ag", "6c", 0, 0, 0.3337], ["Ag", "18h", 0.1642, 0.8358, 0.247]], "relaxed_in": "r²SCAN", "starting_structure": "a calculated one from the Alexandria database"}, "values": {"filled_shells": {"Ag 4d": {"electrons_per_atom": 9.9, "centre_eV": -4.98, "lower_mark_eV": -6.2, "upper_mark_eV": -3.8}}, "states_at_the_fermi_level_per_eV_per_atom": 0.25, "mean_states_per_eV_per_atom_in_ranges_from_the_fermi_level": {"−1.5 to 0 eV": 0.28, "−0.3 to 0 eV": 0.28, "0 to 0.3 eV": 0.36, "0 to 1.5 eV": 0.37}, "shares_at_the_fermi_level_percent": {"Sr 4d": 12, "Ag 4d": 8, "the rest": 79}, "states_at_the_fermi_level_per_eV_per_atom_of_its_element": {"Sr 4d": 0.37, "Ag 4d": 0.028}}, "ground_state": {"method": "r²SCAN", "program": "our DFT code", "energy_above_hull_meV_per_atom": 52, "magnetic_order": "none"}, "notes_on_the_results": {"notes": ["Within 1.5 eV of the Fermi level the density of states, per eV and atom and averaged over about 0.1 eV, is highest (0.44) at +0.35 eV. Within 1.5 eV of the Fermi level it is lowest (0.23) at the lower end of that range.", "The rest of the states lies in shells that aren't named, such as most elements' outer s, or in no orbital, as between the atoms. At the Fermi level it is so large that the named shells are a poor description. Most metals' empty p shells aren't projected on, so their neighbours' counts and shares take in part of that weight."]}, "run_times": {"this_property": ["Our DFT code, r²SCAN single point with density of states, 2 runs (12 atoms, 8×8×8 k-mesh, 14×14×14 k-mesh for the density of states): 79 s to 2.1 min each on 16 vCPUs (Intel Xeon).", "Of these, the runs added for the analysis of the shells (methods run: r²SCAN) used 21 vCPU-minutes.", "Of these, the runs added for the analysis of the Fermi level (methods run: r²SCAN) used 33 vCPU-minutes.", "A calculation may also rest on runs that weren't added for it."]}}